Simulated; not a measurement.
{"formula": "Ge2SeS", "space_group": "P2_1/m", "property": "a calculation that gave no result", "of": {"calculation": "a search for hops corrected in HSE06", "settings": {"ion": "S", "by": "vacancy", "directions": 1}}, "method": {"name": "a search for hops corrected in HSE06, for the crystal as relaxed in r²SCAN+rVV10", "program": "dft"}, "notes": ["The remaining notes are on the crystal's structure and ground state.", "The gap in r²SCAN+rVV10 is typically 20 to 30% too narrow, by our tests."], "structure": {"cell": {"a": 4.499, "b": 3.708, "c": 10.725, "beta": 90.54}, "sites": [["Ge", "2e", 0.1103, 0.25, 0.3669], ["Ge", "2e", 0.3631, 0.25, 0.8847], ["Se", "2e", 0.5082, 0.25, 0.6536], ["S", "2e", 0.9856, 0.25, 0.1462]], "relaxed_in": "r²SCAN+rVV10", "starting_structure": "an ordered model of a disordered alloy, made by putting other elements into a structure from the Materials Project or the Crystallography Open Database and relaxing it with the learned potential PET-OMat"}, "ground_state": {"method": "r²SCAN+rVV10", "program": "dft", "energy_above_hull_meV_per_atom": 30, "magnetic_order": "none"}, "notes_on_the_results": {"notes": ["No barrier is given for S by vacancies, since one candidate hop's saddle wasn't reached or wasn't sought, and the learned potential's rough energy halfway along it leaves open that this hop gives a lower path. The search ran in the learned potential PET-MAD, in a supercell of 48 atoms that repeats every 9.0 Å, with the crystal's lattice held. The vacancy is made by removing S²⁻, against a uniform background charge. S has covalent bonds here, so a real vacancy may take a lower charge. The lattice is r²SCAN+rVV10's, and HSE06's own could give another barrier. Nothing is added to HSE06 for the dispersion forces that the ground state's method has. r²SCAN+rVV10 by the DFT code ran first, and put the saddle that seems to limit the path at 1.17 eV, with no correction for the cell's size. That isn't HSE06's value. As the potential relaxes it in this supercell, without DFT, the vacancy can rest in several forms. The lowest turned up only along one of the paths, and is on a single site (2 atoms of Ge have moved up to 1.0 Å). Another, which is 0.07 eV higher, is on a single site. In HSE06, the form that turned up along a path is the lowest, and the plain vacancy is 0.16 eV higher. As DFT relaxed the form that turned up along a path, an atom moved 1.0 Å, so its energy may be another form's. Energies are counted from the vacancy's lowest form, and the potential's values, in the same supercell, are in brackets. Those come from structures that the potential relaxed and DFT didn't. The hop calculated in HSE06 is one of 3.71 Å along b, with its saddle at 1.02 eV (1.63). The potential's own energies, on structures that it relaxed and DFT didn't, give 1.63 eV in this supercell. Taken as they stand, DFT's give a path along b at 1.02 eV. That figure fails a check, so it may be far off, and doesn't count as a value. In the supercell the potential has 1.63 eV for the saddle that limits its own easiest path, and on the same structures, with no atom moved, a second potential, PET-OMat, has 1.31 eV."]}, "run_times": {"this_calculation": ["HSE06 single point, 14 runs: from 10 s (8 atoms, 36 k-points) to 58 s (47 atoms, 1 k-point, charged cell) on 16 vCPUs (AMD EPYC), summing to 9.4 min.", "r²SCAN+rVV10 single point, 12 runs: from 9 s (8 atoms, 36 k-points) to 20 s (47 atoms, 1 k-point, charged cell) on 4 vCPUs, summing to 3.0 min.", "The learned potential PET-MAD, relaxations and nudged elastic bands for a vacancy's hops (47 atoms, at least 4 paths, minima and saddles relaxed again with 287 atoms): 5.6 min on 16 vCPUs (Intel Xeon).", "The learned potential PET-MAD, finite-difference Hessian to precondition DFT's steps, 3 runs (47 atoms): 23 to 26 s each on 4 vCPUs (Intel Xeon), summing to 72 s.", "Together these used 4.3 vCPU-hours."]}}